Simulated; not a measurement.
{"formula": "NaBiMgCl6", "space_group": "P-31c", "property": "relaxed structure and formation energy", "method": {"name": "r²SCAN+rVV10", "program": "dft"}, "notes": ["A learned potential took the relaxation's first steps, and DFT finished it. No distortion of lower symmetry was looked for, except any that an order of spins or orbitals brings, so the crystal may be unstable against one.", "The values with spin–orbit coupling rest on a further run, with no atom moved. All the others leave it out. In our tests on four compounds of Pb, formation energies lay 0.12 eV per atom below measured enthalpies on average without the coupling, and 0.03 below with it.", "The hull is built from a list of measured and predicted phases of these elements, in the same method. Most of those were relaxed by a learned potential and then loosely by DFT, which in a few left the potential's cell as it was.", "Without spin–orbit coupling, which lowers free atoms of Tl, Pb, Bi and Po, the cohesive energy is too high.", "The formation energy is relative to bcc Na, rhombohedral Bi, hcp Mg and Cl₂ molecules.", "Our list of phases has no other structure of this formula, so none was compared.", "Without spin–orbit coupling, the gap in r²SCAN+rVV10 of a compound of Pb, Bi or Po can be far wider than the real one, as it is in PbTe and Bi₂Te₃.", "With spin–orbit coupling a gap in r²SCAN+rVV10 is usually too narrow, so it needn't be nearer the real one than the gap without."], "structure": {"cell": {"a": 6.669, "c": 11.983}, "sites": [["Na", "2b", 0, 0, 0], ["Bi", "2c", "1/3", "2/3", 0.25], ["Mg", "2d", "2/3", "1/3", 0.25], ["Cl", "12i", 0.0247, 0.3635, 0.6285]], "relaxed_in": "r²SCAN+rVV10", "before_relaxation": {"source": "a calculated one from the Alexandria database", "space_group": "P-31c", "cell": {"a": 6.775, "c": 12.562}, "sites": [["Na", "2b", 0, 0, 0], ["Bi", "2c", "1/3", "2/3", 0.25], ["Mg", "2d", "2/3", "1/3", 0.25], ["Cl", "12i", 0.0232, 0.3669, 0.6329]]}}, "values": {"formation_energy_eV_per_atom": -1.767, "energy_above_hull_meV_per_atom": 1, "cohesive_energy_eV_per_atom": 3.25, "band_gap_eV": 4.27, "gap_is_direct": false, "least_direct_gap_eV": 4.45, "density_g_per_cm3": 3.38, "volume_Å3_per_atom": 25.64, "magnetic_order": "none", "formation_energy_with_spin_orbit_eV_per_atom": -1.717, "band_gap_with_spin_orbit_eV": 3.36, "least_direct_gap_with_spin_orbit_eV": 3.4, "dimensions_of_bonding": 3, "is_polar": false, "nearest_neighbours_Å": {"Mg–Cl": 2.51, "Bi–Cl": 2.72, "Na–Cl": 2.81}, "neighbours": {"Na": "6 Cl at 2.81 Å [NaCl₆ octahedron]", "Bi": "6 Cl at 2.72 Å [BiCl₆ octahedron, angles 81 to 94°]", "Mg": "6 Cl at 2.51 Å [MgCl₆ octahedron]", "Cl": "1 Mg at 2.51 Å, 1 Bi at 2.72 Å and 1 Na at 2.81 Å"}, "shortest_distances_of_other_pairs_Å": {"Bi–Mg": 3.85}, "lowest_mixture_of_other_formulas": [{"formula": "NaBiCl4", "space_group": "P-1", "share_of_atoms": 0.667, "formation_energy_eV_per_atom": -1.537, "structure_is_from": "our own calculations"}, {"formula": "MgCl2", "space_group": "R-3m", "share_of_atoms": 0.333, "formation_energy_eV_per_atom": -2.229, "structure_is_from": "the Materials Project"}], "energy_above_that_mixture_meV_per_atom": 1}, "notes_on_the_results": {"notes": ["Through its 6 Cl, Na shares corners with 6 Bi and 6 Mg. Through its 6 Cl, Bi shares edges with 3 Mg, and corners with 6 Na. Through its 6 Cl, Mg shares edges with 3 Bi, and corners with 6 Na.", "The relaxed crystal is itself among the listed phases, one from Alexandria.", "No moments survive from a start with parallel spins.", "The band gap is indirect, from a point near k = (0.33, −0.17, 0.08) to Γ. The least direct gap lies at a point near k = (0.06, 0, 0.33). Here k is in the reciprocal axes of the conventional cell."], "on_the_method": {"known_error": "On compounds with a large volume per atom in our tests, it missed measured formation enthalpies by 0.06 eV per atom and volumes by 1.7% on average. Its competing phases and elements may have used any of our builds. Put on one zero, their energies agreed within 0.13 meV per atom in nine of ten, but about one magnetic run in fifty ended in another state."}}, "run_times": {"relaxation_and_ground_state": ["The learned potential PET-MAD, first guess at the structure, which DFT may not use (18 atoms): 12 s on 4 vCPUs (AMD EPYC).", "r²SCAN+rVV10 single point, 2 runs (18 atoms): 12 s (18 k-points) and 29 s (32 k-points, spin-polarised) on 4 vCPUs (Intel Xeon).", "r²SCAN+rVV10 single point (18 atoms, 144 k-points): 14 s on 16 vCPUs (Intel Xeon).", "r²SCAN+rVV10 relaxation (18 atoms, 32 k-points, 6 steps): 15 s on 16 vCPUs (Intel Xeon).", "r²SCAN+rVV10 single point with band energies, 2 runs (18 atoms, 32 k-points): 5 s (bands at 21 k-points) and 6 s (bands at 25 k-points) on 16 vCPUs (AMD EPYC).", "r²SCAN+rVV10 single point with band energies (18 atoms, 32 k-points, bands at 6 k-points): 18 s on 4 vCPUs (Intel Xeon).", "r²SCAN+rVV10+SOC single point with band energies, 2 runs (18 atoms, 18 k-points): 18 s (bands at 10 k-points) and 19 s (with a search for the band edges over many further k-points) on 16 vCPUs (Intel Xeon).", "Together these used 25 vCPU-minutes."]}}